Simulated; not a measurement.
{"material": "amorphous Ti₀.₈B₀.₂O₁.₃₈N₀.₃₅ on GaN", "family": "amorphous insulators on GaN and silicon carbide", "design": {"channel": "GaN", "host": "Ti", "guest": "B", "share": 0.2, "nitrogen": 0.2}, "what": "one periodic stack of amorphous Ti₀.₈B₀.₂O₁.₃₈N₀.₃₅ and GaN(0001), with two interfaces", "formula": "Ga120Ti36B9H18N137O69", "method": "Quenched from the melt with the learned potential PET-MAD, and partly relaxed in r²SCAN with the channel's inner planes held. The barriers use this stack's line-up, HSE06 edges for the channel, and dielectric-dependent PBE0 edges for the vibrating glass. The channel is two mirrored halves, whose backs are capped with hydrogen and face each other across a gap.", "check_against_measurements": {"summary": "Barriers for holes were compared with 18 photoemission values from three groups, mostly of simple oxides on GaN. A change of insulator within one group's values was 0.63 eV off, against 1.03 eV for predicting no change, but among the metal oxides alone it was hardly better than predicting no change. Barriers for electrons failed the same check (1.6 eV off, no better than no change), and oxynitrides, the interface's own dipole and the other properties are unchecked.", "properties": {"barrier for holes": {"bar": "missed, with an error in a change of 0.63 eV, where 0.5 was allowed and predicting no change gives 1.03", "least_change_taken_as_resolved": "0.65 eV"}}, "failed": {"barrier for electrons": "an error in a change of 1.63 eV, against a bar of 0.50 and 1.60 for predicting no change"}}, "known_limit": "Against 12 measured cases on GaN and SiC, ten of this method's conduction edges were within about 0.8 eV, as often high as low. MgO's was about 3 eV too low, and that of an oxide of Al and Ti 1.5 eV too high. So a change in the barrier for electrons between insulators was no better than predicting none.", "caveats": ["By our own rule, a cell is partly crystallised if its cations' strongest Bragg peak is over half a perfect crystal's. Glassy ones have 0.15 to 0.4 of it, and some lie between.", "The hybrid's gaps of these glasses can miss those of real films by about 2 eV either way. Silica's is 9.9 eV against a measured 8.9 (Afanas'ev and Stesmans, 2000), and MgO's barriers on GaN are 2.3 eV for holes and 0.1 for electrons, against a measured 1.2 and 2.8 (Supardan and colleagues, 2019)."], "against_photoemission": "This very pair wasn't compared. In the check's TiO₂ on GaN, the insulator's conduction edge over the channel's valence edge is 0.53 eV above one group's measured value, and the barrier for holes is 0.34 eV above one group's measured value. Nitrogen moves the valence edge, and this design may miss by another amount.", "quench_ps": 14.4, "partly_crystallised": false, "strongest_bragg_peak_of_the_cations": 0.196, "barriers_ev": {"electrons": 0.694, "holes": 0.126}, "r2scan_gap_at_one_k_point_ev": 2.008, "largest_force_left_ev_angstrom": 0.167, "structure_from_learned_potential": {"lattice_angstrom": [[9.567, 5.524, 0.0], [-9.567, 5.524, 0.0], [0.0, 0.0, 46.208]], "sites_fractional": [["Ga", 0.9951, 0.4938, 0.6074], ["Ga", 0.1612, 0.8323, 0.6058], ["Ga", 0.9927, 0.9917, 0.6054], ["Ga", 0.1641, 0.3333, 0.6071], ["Ga", 0.3324, 0.6636, 0.6092], ["Ga", 0.3295, 0.1608, 0.6052], ["Ga", 0.4927, 0.4927, 0.6042], ["Ga", 0.6612, 0.8283, 0.605], ["Ga", 0.4921, 0.9912, 0.6095], ["Ga", 0.6659, 0.3324, 0.6094], ["Ga", 0.8299, 0.6603, 0.6077], ["Ga", 0.831, 0.1621, 0.604], ["N", 0.1641, 0.6633, 0.5957], ["N", 0.331, 0.9949, 0.5926], ["N", 0.1614, 0.1635, 0.5943], ["N", 0.3284, 0.499, 0.5926], ["N", 0.4939, 0.8287, 0.5933], ["N", 0.499, 0.3279, 0.5926], ["N", 0.6633, 0.6605, 0.5938], ["N", 0.8284, 0.9945, 0.5914], ["N", 0.6601, 0.1617, 0.5954], ["N", 0.8304, 0.4952, 0.5934], ["N", 0.993, 0.826, 0.5919], ["N", 0.9978, 0.331, 0.5923], ["Ga", 0.1667, 0.666, 0.5518], ["Ga", 0.3337, 0.9992, 0.5507], ["Ga", 0.166, 0.1666, 0.5511], ["Ga", 0.3323, 0.5005, 0.5506], ["Ga", 0.4985, 0.8329, 0.5511], ["Ga", 0.5007, 0.3325, 0.5506], ["Ga", 0.6671, 0.6661, 0.5509], ["Ga", 0.8329, 0.9992, 0.5499], ["Ga", 0.6646, 0.166, 0.5518], ["Ga", 0.8328, 0.4992, 0.5512], ["Ga", 0.9989, 0.832, 0.5503], ["Ga", 0.0003, 0.3337, 0.5505], ["N", 0.0, 0.5, 0.5371], ["N", 0.1667, 0.8333, 0.5371], ["N", 0.0, 0.0, 0.5371], ["N", 0.1667, 0.3333, 0.5371], ["N", 0.3333, 0.6667, 0.5371], ["N", 0.3333, 0.1667, 0.5371], ["N", 0.5, 0.5, 0.5371], ["N", 0.6667, 0.8333, 0.5371], ["N", 0.5, 0.0, 0.5371], ["N", 0.6667, 0.3333, 0.5371], ["N", 0.8333, 0.6667, 0.5371], ["N", 0.8333, 0.1667, 0.5371], ["Ga", 0.0, 0.5, 0.4948], ["Ga", 0.1667, 0.8333, 0.4948], ["Ga", 0.0, 0.0, 0.4948], ["Ga", 0.1667, 0.3333, 0.4948], ["Ga", 0.3333, 0.6667, 0.4948], ["Ga", 0.3333, 0.1667, 0.4948], ["Ga", 0.5, 0.5, 0.4948], ["Ga", 0.6667, 0.8333, 0.4948], ["Ga", 0.5, 0.0, 0.4948], ["Ga", 0.6667, 0.3333, 0.4948], ["Ga", 0.8333, 0.6667, 0.4948], ["Ga", 0.8333, 0.1667, 0.4948], ["N", 0.1667, 0.6667, 0.4809], ["N", 0.3333, 1.0, 0.4809], ["N", 0.1667, 0.1667, 0.4809], ["N", 0.3333, 0.5, 0.4809], ["N", 0.5, 0.8333, 0.4809], ["N", 0.5, 0.3333, 0.4809], ["N", 0.6667, 0.6667, 0.4809], ["N", 0.8333, 1.0, 0.4809], ["N", 0.6667, 0.1667, 0.4809], ["N", 0.8333, 0.5, 0.4809], ["N", 0.0, 0.8333, 0.4809], ["N", 1.0, 0.3333, 0.4809], ["Ga", 0.1667, 0.6667, 0.4386], ["Ga", 0.3333, 1.0, 0.4386], ["Ga", 0.1667, 0.1667, 0.4386], ["Ga", 0.3333, 0.5, 0.4386], ["Ga", 0.5, 0.8333, 0.4386], ["Ga", 0.5, 0.3333, 0.4386], ["Ga", 0.6667, 0.6667, 0.4386], ["Ga", 0.8333, 1.0, 0.4386], ["Ga", 0.6667, 0.1667, 0.4386], ["Ga", 0.8333, 0.5, 0.4386], ["Ga", 0.0, 0.8333, 0.4386], ["Ga", 1.0, 0.3333, 0.4386], ["N", 0.0, 0.5, 0.4247], ["N", 0.1667, 0.8333, 0.4247], ["N", 0.0, 0.0, 0.4247], ["N", 0.1667, 0.3333, 0.4247], ["N", 0.3333, 0.6667, 0.4247], ["N", 0.3333, 0.1667, 0.4247], ["N", 0.5, 0.5, 0.4247], ["N", 0.6667, 0.8333, 0.4247], ["N", 0.5, 0.0, 0.4247], ["N", 0.6667, 0.3333, 0.4247], ["N", 0.8333, 0.6667, 0.4247], ["N", 0.8333, 0.1667, 0.4247], ["Ga", 0.0, 0.5, 0.3824], ["Ga", 0.1667, 0.8333, 0.3824], ["Ga", 0.0, 0.0, 0.3824], ["Ga", 0.1667, 0.3333, 0.3824], ["Ga", 0.3333, 0.6667, 0.3824], ["Ga", 0.3333, 0.1667, 0.3824], ["Ga", 0.5, 0.5, 0.3824], ["Ga", 0.6667, 0.8333, 0.3824], ["Ga", 0.5, 0.0, 0.3824], ["Ga", 0.6667, 0.3333, 0.3824], ["Ga", 0.8333, 0.6667, 0.3824], ["Ga", 0.8333, 0.1667, 0.3824], ["N", 0.1667, 0.6667, 0.3685], ["N", 0.3333, 1.0, 0.3685], ["N", 0.1667, 0.1667, 0.3685], ["N", 0.3333, 0.5, 0.3685], ["N", 0.5, 0.8333, 0.3685], ["N", 0.5, 0.3333, 0.3685], ["N", 0.6667, 0.6667, 0.3685], ["N", 0.8333, 1.0, 0.3685], ["N", 0.6667, 0.1667, 0.3685], ["N", 0.8333, 0.5, 0.3685], ["N", 0.0, 0.8333, 0.3685], ["N", 1.0, 0.3333, 0.3685], ["H", 0.3333, 1.0, 0.3465], ["H", 0.1667, 0.1667, 0.3465], ["H", 0.3333, 0.5, 0.3465], ["H", 0.5, 0.8333, 0.3465], ["H", 0.6667, 0.6667, 0.3465], ["H", 0.6667, 0.1667, 0.3465], ["H", 0.8333, 0.5, 0.3465], ["H", 0.0, 0.8333, 0.3465], ["H", 1.0, 0.3333, 0.3465], ["Ga", 0.0034, 0.5024, 0.001], ["Ga", 0.167, 0.8348, 0.0002], ["Ga", 0.0038, 0.0059, 0.0009], ["Ga", 0.1694, 0.3368, 0.0008], ["Ga", 0.3359, 0.6728, 0.999], ["Ga", 0.3315, 0.1681, 0.0036], ["Ga", 0.5037, 0.5053, 0.0004], ["Ga", 0.6751, 0.8418, 0.9986], ["Ga", 0.498, 0.0035, 0.9985], ["Ga", 0.6632, 0.3327, 0.9998], ["Ga", 0.8357, 0.6673, 0.001], ["Ga", 0.8356, 0.1705, 0.0027], ["N", 0.1704, 0.6702, 0.0143], ["N", 0.3323, 0.9999, 0.0147], ["N", 0.1668, 0.1709, 0.0157], ["N", 0.337, 0.5067, 0.0128], ["N", 0.5052, 0.8393, 0.0122], ["N", 0.4992, 0.3377, 0.0147], ["N", 0.6708, 0.6728, 0.0134], ["N", 0.837, 0.0035, 0.0152], ["N", 0.6648, 0.1673, 0.0136], ["N", 0.8329, 0.4979, 0.0142], ["N", 0.0009, 0.8363, 0.0135], ["N", 0.0044, 0.3378, 0.0145], ["Ga", 0.1676, 0.6673, 0.0562], ["Ga", 0.3334, 0.9992, 0.0566], ["Ga", 0.1662, 0.167, 0.0571], ["Ga", 0.3341, 0.5013, 0.0558], ["Ga", 0.5012, 0.8346, 0.0552], ["Ga", 0.5005, 0.3344, 0.0566], ["Ga", 0.6675, 0.6681, 0.0559], ["Ga", 0.8336, 0.9997, 0.0566], ["Ga", 0.6657, 0.1664, 0.056], ["Ga", 0.8332, 0.4993, 0.0562], ["Ga", 0.0004, 0.8339, 0.0561], ["Ga", 0.001, 0.3342, 0.0566], ["N", 0.0, 0.5, 0.0701], ["N", 0.1667, 0.8333, 0.0701], ["N", 0.0, 0.0, 0.0701], ["N", 0.1667, 0.3333, 0.0701], ["N", 0.3333, 0.6667, 0.0701], ["N", 0.3333, 0.1667, 0.0701], ["N", 0.5, 0.5, 0.0701], ["N", 0.6667, 0.8333, 0.0701], ["N", 0.5, 0.0, 0.0701], ["N", 0.6667, 0.3333, 0.0701], ["N", 0.8333, 0.6667, 0.0701], ["N", 0.8333, 0.1667, 0.0701], ["Ga", 0.0, 0.5, 0.1124], ["Ga", 0.1667, 0.8333, 0.1124], ["Ga", 0.0, 0.0, 0.1124], ["Ga", 0.1667, 0.3333, 0.1124], ["Ga", 0.3333, 0.6667, 0.1124], ["Ga", 0.3333, 0.1667, 0.1124], ["Ga", 0.5, 0.5, 0.1124], ["Ga", 0.6667, 0.8333, 0.1124], ["Ga", 0.5, 0.0, 0.1124], ["Ga", 0.6667, 0.3333, 0.1124], ["Ga", 0.8333, 0.6667, 0.1124], ["Ga", 0.8333, 0.1667, 0.1124], ["N", 0.1667, 0.6667, 0.1263], ["N", 0.3333, 1.0, 0.1263], ["N", 0.1667, 0.1667, 0.1263], ["N", 0.3333, 0.5, 0.1263], ["N", 0.5, 0.8333, 0.1263], ["N", 0.5, 0.3333, 0.1263], ["N", 0.6667, 0.6667, 0.1263], ["N", 0.8333, 1.0, 0.1263], ["N", 0.6667, 0.1667, 0.1263], ["N", 0.8333, 0.5, 0.1263], ["N", 0.0, 0.8333, 0.1263], ["N", 1.0, 0.3333, 0.1263], ["Ga", 0.1667, 0.6667, 0.1686], ["Ga", 0.3333, 1.0, 0.1686], ["Ga", 0.1667, 0.1667, 0.1686], ["Ga", 0.3333, 0.5, 0.1686], ["Ga", 0.5, 0.8333, 0.1686], ["Ga", 0.5, 0.3333, 0.1686], ["Ga", 0.6667, 0.6667, 0.1686], ["Ga", 0.8333, 1.0, 0.1686], ["Ga", 0.6667, 0.1667, 0.1686], ["Ga", 0.8333, 0.5, 0.1686], ["Ga", 0.0, 0.8333, 0.1686], ["Ga", 1.0, 0.3333, 0.1686], ["N", 0.0, 0.5, 0.1825], ["N", 0.1667, 0.8333, 0.1825], ["N", 0.0, 0.0, 0.1825], ["N", 0.1667, 0.3333, 0.1825], ["N", 0.3333, 0.6667, 0.1825], ["N", 0.3333, 0.1667, 0.1825], ["N", 0.5, 0.5, 0.1825], ["N", 0.6667, 0.8333, 0.1825], ["N", 0.5, 0.0, 0.1825], ["N", 0.6667, 0.3333, 0.1825], ["N", 0.8333, 0.6667, 0.1825], ["N", 0.8333, 0.1667, 0.1825], ["Ga", 0.0, 0.5, 0.2248], ["Ga", 0.1667, 0.8333, 0.2248], ["Ga", 0.0, 0.0, 0.2248], ["Ga", 0.1667, 0.3333, 0.2248], ["Ga", 0.3333, 0.6667, 0.2248], ["Ga", 0.3333, 0.1667, 0.2248], ["Ga", 0.5, 0.5, 0.2248], ["Ga", 0.6667, 0.8333, 0.2248], ["Ga", 0.5, 0.0, 0.2248], ["Ga", 0.6667, 0.3333, 0.2248], ["Ga", 0.8333, 0.6667, 0.2248], ["Ga", 0.8333, 0.1667, 0.2248], ["N", 0.1667, 0.6667, 0.2387], ["N", 0.3333, 1.0, 0.2387], ["N", 0.1667, 0.1667, 0.2387], ["N", 0.3333, 0.5, 0.2387], ["N", 0.5, 0.8333, 0.2387], ["N", 0.5, 0.3333, 0.2387], ["N", 0.6667, 0.6667, 0.2387], ["N", 0.8333, 1.0, 0.2387], ["N", 0.6667, 0.1667, 0.2387], ["N", 0.8333, 0.5, 0.2387], ["N", 0.0, 0.8333, 0.2387], ["N", 1.0, 0.3333, 0.2387], ["H", 0.3333, 1.0, 0.2608], ["H", 0.1667, 0.1667, 0.2608], ["H", 0.3333, 0.5, 0.2608], ["H", 0.5, 0.8333, 0.2608], ["H", 0.6667, 0.6667, 0.2608], ["H", 0.6667, 0.1667, 0.2608], ["H", 0.8333, 0.5, 0.2608], ["H", 0.0, 0.8333, 0.2608], ["H", 1.0, 0.3333, 0.2608], ["N", 0.627, 0.8129, 0.7708], ["O", 0.382, 0.3403, 0.7554], ["B", 0.4791, 0.1312, 0.7182], ["O", 0.4945, 0.4329, 0.6916], ["Ti", 0.3028, 0.8682, 0.9322], ["Ti", 0.9563, 0.2077, 0.8849], ["O", 0.7209, 0.8805, 0.9594], ["O", 0.1304, 0.7309, 0.9079], ["O", 0.4066, 0.1987, 0.8588], ["O", 0.4436, 0.4441, 0.6428], ["Ti", 0.8011, 0.9575, 0.6659], ["Ti", 0.6629, 0.1423, 0.8904], ["N", 0.2741, 0.8188, 0.6893], ["Ti", 0.2749, 0.4908, 0.8597], ["Ti", 0.2711, 0.9781, 0.6725], ["O", 0.33, 0.0148, 0.9139], ["Ti", 0.9713, 0.0219, 0.717], ["Ti", 0.8552, 0.0406, 0.9429], ["N", 0.8196, 0.0329, 0.7404], ["Ti", 0.7079, 0.4863, 0.9395], ["O", 0.1852, 0.7353, 0.7546], ["Ti", 0.5227, 0.8232, 0.8603], ["Ti", 0.363, 0.5057, 0.6715], ["N", 0.4439, 0.8742, 0.7839], ["Ti", 0.2802, 0.1206, 0.765], ["Ti", 0.479, 0.6886, 0.7389], ["O", 0.347, 0.679, 0.8622], ["N", 0.5869, 0.5796, 0.7405], ["O", 0.4102, 0.4489, 0.8689], ["Ti", 0.4566, 0.1722, 0.9397], ["Ti", 0.4911, 0.3093, 0.6642], ["O", 0.1991, 0.3345, 0.961], ["O", 0.9658, 0.8914, 0.813], ["O", 0.0435, 0.3317, 0.745], ["O", 0.183, 0.1424, 0.8211], ["O", 0.8522, 0.5099, 0.9169], ["O", 0.1192, 0.9668, 0.6929], ["Ti", 0.768, 0.7909, 0.8005], ["B", 0.4091, 0.7125, 0.9339], ["O", 0.4237, 0.8127, 0.9146], ["O", 0.1376, 0.5742, 0.7083], ["O", 0.965, 0.4547, 0.6474], ["B", 0.7548, 0.9469, 0.7658], ["O", 0.4494, 0.9491, 0.6489], ["Ti", 0.215, 0.3488, 0.7365], ["O", 0.4567, 0.0154, 0.959], ["O", 0.2343, 0.3823, 0.6989], ["O", 0.139, 0.1464, 0.7414], ["N", 0.4941, 0.6677, 0.6951], ["O", 0.8565, 0.3197, 0.6922], ["N", 0.3786, 0.0712, 0.7414], ["O", 0.0192, 0.0413, 0.961], ["O", 0.1117, 0.3759, 0.8788], ["O", 0.767, 0.54, 0.7065], ["O", 0.31, 0.5434, 0.7494], ["Ti", 0.1871, 0.1981, 0.9404], ["Ti", 0.8974, 0.1977, 0.7725], ["B", 0.9995, 0.8575, 0.7858], ["N", 0.0231, 0.2638, 0.8056], ["Ti", 0.9673, 0.8141, 0.6702], ["O", 0.4436, 0.6149, 0.9258], ["Ti", 0.3591, 0.8839, 0.7523], ["O", 0.3628, 0.2733, 0.9171], ["B", 0.1229, 0.4114, 0.8055], ["O", 0.9441, 0.9441, 0.6441], ["O", 0.5807, 0.2411, 0.9049], ["O", 0.017, 0.6751, 0.6861], ["O", 0.0309, 0.1504, 0.9145], ["O", 0.143, 0.8717, 0.6441], ["O", 0.9204, 0.5168, 0.7511], ["Ti", 0.812, 0.4337, 0.855], ["O", 0.1335, 0.9428, 0.7759], ["O", 0.6594, 0.9882, 0.6871], ["Ti", 0.4769, 0.3416, 0.8833], ["N", 0.8732, 0.7464, 0.7718], ["N", 0.8341, 0.8411, 0.6947], ["O", 0.2424, 0.4586, 0.8221], ["O", 0.6536, 0.8361, 0.6447], ["B", 0.5249, 0.4385, 0.7549], ["O", 0.8979, 0.7646, 0.8797], ["Ti", 0.0587, 0.7522, 0.8703], ["N", 0.8378, 0.0025, 0.7918], ["Ti", 0.6249, 0.262, 0.7898], ["O", 0.0263, 0.5202, 0.9614], ["N", 0.6192, 0.3184, 0.9598], ["O", 0.352, 0.6549, 0.6503], ["Ti", 0.7163, 0.665, 0.8706], ["N", 0.6693, 0.3612, 0.6514], ["O", 0.1508, 0.8125, 0.9602], ["B", 0.5282, 0.5669, 0.9339], ["O", 0.5758, 0.8235, 0.8216], ["O", 0.5503, 0.5318, 0.9608], ["O", 0.4597, 0.8378, 0.7251], ["O", 0.5593, 0.0056, 0.8659], ["O", 0.6378, 0.7757, 0.878], ["O", 0.107, 0.504, 0.7892], ["Ti", 0.8408, 0.4742, 0.6734], ["N", 0.9479, 0.1347, 0.6925], ["Ti", 0.1015, 0.5491, 0.7508], ["Ti", 0.2935, 0.0765, 0.8318], ["O", 0.3041, 0.1503, 0.9639], ["O", 0.7754, 0.0872, 0.9089], ["O", 0.8448, 0.6495, 0.6481], ["O", 0.8223, 0.279, 0.8728], ["Ti", 0.9938, 0.093, 0.8197], ["O", 0.6084, 0.5463, 0.913], ["O", 0.1925, 0.9043, 0.8488], ["O", 0.7213, 0.3487, 0.8219], ["O", 0.3437, 0.1542, 0.645], ["Ti", 0.7929, 0.567, 0.7494], ["N", 0.7445, 0.2128, 0.7736], ["O", 0.4125, 0.1458, 0.7979], ["O", 0.8526, 0.171, 0.9634], ["O", 0.6105, 0.1539, 0.7207], ["N", 0.6293, 0.4123, 0.7667], ["O", 0.6694, 0.4681, 0.8686], ["Ti", 0.6391, 0.6135, 0.7022], ["O", 0.7113, 0.6739, 0.8313], ["O", 0.3457, 0.7114, 0.9595], ["N", 0.9779, 0.5887, 0.8513], ["O", 0.1586, 0.3634, 0.647], ["O", 0.8475, 0.6395, 0.961], ["O", 0.933, 0.0897, 0.8568], ["B", 0.5422, 0.8401, 0.7935], ["Ti", 0.7598, 0.1318, 0.7115], ["Ti", 0.9875, 0.2949, 0.6668], ["O", 0.4331, 0.1528, 0.692], ["Ti", 0.4458, 0.824, 0.6778], ["O", 0.8637, 0.1531, 0.6433], ["Ti", 0.0044, 0.6375, 0.9398], ["B", 0.1429, 0.687, 0.6954]]}, "structure_after_r2scan": {"lattice_angstrom": [[9.567, 5.524, 0.0], [-9.567, 5.524, 0.0], [0.0, 0.0, 46.208]], "sites_fractional": [["Ga", 0.996, 0.4945, 0.607], ["Ga", 0.1626, 0.8326, 0.6054], ["Ga", 0.9944, 0.9921, 0.6059], ["Ga", 0.1655, 0.3352, 0.6081], ["Ga", 0.3344, 0.6639, 0.6095], ["Ga", 0.3313, 0.1622, 0.6057], ["Ga", 0.4934, 0.4928, 0.6054], ["Ga", 0.6621, 0.8294, 0.6063], ["Ga", 0.4932, 0.9926, 0.6097], ["Ga", 0.6663, 0.3333, 0.6091], ["Ga", 0.8325, 0.6612, 0.6083], ["Ga", 0.8329, 0.1627, 0.6048], ["N", 0.166, 0.6638, 0.5954], ["N", 0.3322, 0.9965, 0.5925], ["N", 0.1628, 0.1648, 0.5947], ["N", 0.33, 0.4992, 0.5928], ["N", 0.4955, 0.8299, 0.5935], ["N", 0.4996, 0.3294, 0.5926], ["N", 0.6644, 0.6613, 0.5945], ["N", 0.8296, 0.9948, 0.5919], ["N", 0.6621, 0.1626, 0.5954], ["N", 0.8313, 0.4962, 0.5931], ["N", 0.9942, 0.8269, 0.592], ["N", 0.9993, 0.3314, 0.5924], ["Ga", 0.1672, 0.6661, 0.5519], ["Ga", 0.334, 0.9997, 0.5508], ["Ga", 0.1661, 0.167, 0.5515], ["Ga", 0.3326, 0.5004, 0.551], ["Ga", 0.4989, 0.8331, 0.5515], ["Ga", 0.5007, 0.333, 0.5508], ["Ga", 0.6671, 0.6662, 0.5515], ["Ga", 0.8328, 0.9991, 0.5504], ["Ga", 0.665, 0.1661, 0.552], ["Ga", 0.8328, 0.4995, 0.5512], ["Ga", 0.9988, 0.8321, 0.5505], ["Ga", 0.0005, 0.3336, 0.5507], ["N", 0.0, 0.5, 0.5371], ["N", 0.1667, 0.8333, 0.5371], ["N", 0.0, 0.0, 0.5371], ["N", 0.1667, 0.3333, 0.5371], ["N", 0.3333, 0.6667, 0.5371], ["N", 0.3333, 0.1667, 0.5371], ["N", 0.5, 0.5, 0.5371], ["N", 0.6667, 0.8333, 0.5371], ["N", 0.5, 0.0, 0.5371], ["N", 0.6667, 0.3333, 0.5371], ["N", 0.8333, 0.6667, 0.5371], ["N", 0.8333, 0.1667, 0.5371], ["Ga", 0.0, 0.5, 0.4948], ["Ga", 0.1667, 0.8333, 0.4948], ["Ga", 0.0, 0.0, 0.4948], ["Ga", 0.1667, 0.3333, 0.4948], ["Ga", 0.3333, 0.6667, 0.4948], ["Ga", 0.3333, 0.1667, 0.4948], ["Ga", 0.5, 0.5, 0.4948], ["Ga", 0.6667, 0.8333, 0.4948], ["Ga", 0.5, 0.0, 0.4948], ["Ga", 0.6667, 0.3333, 0.4948], ["Ga", 0.8333, 0.6667, 0.4948], ["Ga", 0.8333, 0.1667, 0.4948], ["N", 0.1667, 0.6667, 0.4809], ["N", 0.3333, 1.0, 0.4809], ["N", 0.1667, 0.1667, 0.4809], ["N", 0.3333, 0.5, 0.4809], ["N", 0.5, 0.8333, 0.4809], ["N", 0.5, 0.3333, 0.4809], ["N", 0.6667, 0.6667, 0.4809], ["N", 0.8333, 1.0, 0.4809], ["N", 0.6667, 0.1667, 0.4809], ["N", 0.8333, 0.5, 0.4809], ["N", 0.0, 0.8333, 0.4809], ["N", 1.0, 0.3333, 0.4809], ["Ga", 0.1667, 0.6667, 0.4386], ["Ga", 0.3333, 1.0, 0.4386], ["Ga", 0.1667, 0.1667, 0.4386], ["Ga", 0.3333, 0.5, 0.4386], ["Ga", 0.5, 0.8333, 0.4386], ["Ga", 0.5, 0.3333, 0.4386], ["Ga", 0.6667, 0.6667, 0.4386], ["Ga", 0.8333, 1.0, 0.4386], ["Ga", 0.6667, 0.1667, 0.4386], ["Ga", 0.8333, 0.5, 0.4386], ["Ga", 0.0, 0.8333, 0.4386], ["Ga", 1.0, 0.3333, 0.4386], ["N", 0.0, 0.5, 0.4247], ["N", 0.1667, 0.8333, 0.4247], ["N", 0.0, 0.0, 0.4247], ["N", 0.1667, 0.3333, 0.4247], ["N", 0.3333, 0.6667, 0.4247], ["N", 0.3333, 0.1667, 0.4247], ["N", 0.5, 0.5, 0.4247], ["N", 0.6667, 0.8333, 0.4247], ["N", 0.5, 0.0, 0.4247], ["N", 0.6667, 0.3333, 0.4247], ["N", 0.8333, 0.6667, 0.4247], ["N", 0.8333, 0.1667, 0.4247], ["Ga", 0.0, 0.5, 0.3824], ["Ga", 0.1667, 0.8333, 0.3824], ["Ga", 0.0, 0.0, 0.3824], ["Ga", 0.1667, 0.3333, 0.3824], ["Ga", 0.3333, 0.6667, 0.3824], ["Ga", 0.3333, 0.1667, 0.3824], ["Ga", 0.5, 0.5, 0.3824], ["Ga", 0.6667, 0.8333, 0.3824], ["Ga", 0.5, 0.0, 0.3824], ["Ga", 0.6667, 0.3333, 0.3824], ["Ga", 0.8333, 0.6667, 0.3824], ["Ga", 0.8333, 0.1667, 0.3824], ["N", 0.1667, 0.6667, 0.3685], ["N", 0.3333, 1.0, 0.3685], ["N", 0.1667, 0.1667, 0.3685], ["N", 0.3333, 0.5, 0.3685], ["N", 0.5, 0.8333, 0.3685], ["N", 0.5, 0.3333, 0.3685], ["N", 0.6667, 0.6667, 0.3685], ["N", 0.8333, 1.0, 0.3685], ["N", 0.6667, 0.1667, 0.3685], ["N", 0.8333, 0.5, 0.3685], ["N", 0.0, 0.8333, 0.3685], ["N", 1.0, 0.3333, 0.3685], ["H", 0.3333, 1.0, 0.3465], ["H", 0.1667, 0.1667, 0.3465], ["H", 0.3333, 0.5, 0.3465], ["H", 0.5, 0.8333, 0.3465], ["H", 0.6667, 0.6667, 0.3465], ["H", 0.6667, 0.1667, 0.3465], ["H", 0.8333, 0.5, 0.3465], ["H", 0.0, 0.8333, 0.3465], ["H", 1.0, 0.3333, 0.3465], ["Ga", 0.0044, 0.5028, 0.0005], ["Ga", 0.1683, 0.8351, 0.9998], ["Ga", 0.005, 0.0067, 0.0003], ["Ga", 0.1714, 0.3374, 0.0003], ["Ga", 0.337, 0.6733, 0.9991], ["Ga", 0.3326, 0.1683, 0.003], ["Ga", 0.5049, 0.5061, 0.0007], ["Ga", 0.6771, 0.8426, 0.9982], ["Ga", 0.499, 0.0041, 0.9983], ["Ga", 0.6635, 0.333, 0.9992], ["Ga", 0.8367, 0.6675, 0.0004], ["Ga", 0.8368, 0.1709, 0.0017], ["N", 0.171, 0.6704, 0.0142], ["N", 0.3334, 0.0003, 0.0144], ["N", 0.1682, 0.1714, 0.0153], ["N", 0.338, 0.5073, 0.013], ["N", 0.5067, 0.84, 0.0121], ["N", 0.4998, 0.3376, 0.0146], ["N", 0.673, 0.6739, 0.0135], ["N", 0.8388, 0.005, 0.0148], ["N", 0.6663, 0.1679, 0.0133], ["N", 0.834, 0.4987, 0.0138], ["N", 0.002, 0.8367, 0.0131], ["N", 0.0055, 0.338, 0.014], ["Ga", 0.1676, 0.6673, 0.0561], ["Ga", 0.3334, 0.9993, 0.0563], ["Ga", 0.1663, 0.1671, 0.0568], ["Ga", 0.334, 0.5013, 0.0558], ["Ga", 0.5016, 0.8348, 0.0551], ["Ga", 0.5004, 0.3342, 0.0565], ["Ga", 0.668, 0.6685, 0.0559], ["Ga", 0.8338, 0.0, 0.0564], ["Ga", 0.6659, 0.1665, 0.0558], ["Ga", 0.8332, 0.4994, 0.056], ["Ga", 0.0004, 0.834, 0.0558], ["Ga", 0.001, 0.3341, 0.0563], ["N", 0.0, 0.5, 0.0701], ["N", 0.1667, 0.8333, 0.0701], ["N", 0.0, 0.0, 0.0701], ["N", 0.1667, 0.3333, 0.0701], ["N", 0.3333, 0.6667, 0.0701], ["N", 0.3333, 0.1667, 0.0701], ["N", 0.5, 0.5, 0.0701], ["N", 0.6667, 0.8333, 0.0701], ["N", 0.5, 0.0, 0.0701], ["N", 0.6667, 0.3333, 0.0701], ["N", 0.8333, 0.6667, 0.0701], ["N", 0.8333, 0.1667, 0.0701], ["Ga", 0.0, 0.5, 0.1124], ["Ga", 0.1667, 0.8333, 0.1124], ["Ga", 0.0, 0.0, 0.1124], ["Ga", 0.1667, 0.3333, 0.1124], ["Ga", 0.3333, 0.6667, 0.1124], ["Ga", 0.3333, 0.1667, 0.1124], ["Ga", 0.5, 0.5, 0.1124], ["Ga", 0.6667, 0.8333, 0.1124], ["Ga", 0.5, 0.0, 0.1124], ["Ga", 0.6667, 0.3333, 0.1124], ["Ga", 0.8333, 0.6667, 0.1124], ["Ga", 0.8333, 0.1667, 0.1124], ["N", 0.1667, 0.6667, 0.1263], ["N", 0.3333, 1.0, 0.1263], ["N", 0.1667, 0.1667, 0.1263], ["N", 0.3333, 0.5, 0.1263], ["N", 0.5, 0.8333, 0.1263], ["N", 0.5, 0.3333, 0.1263], ["N", 0.6667, 0.6667, 0.1263], ["N", 0.8333, 1.0, 0.1263], ["N", 0.6667, 0.1667, 0.1263], ["N", 0.8333, 0.5, 0.1263], ["N", 0.0, 0.8333, 0.1263], ["N", 1.0, 0.3333, 0.1263], ["Ga", 0.1667, 0.6667, 0.1686], ["Ga", 0.3333, 1.0, 0.1686], ["Ga", 0.1667, 0.1667, 0.1686], ["Ga", 0.3333, 0.5, 0.1686], ["Ga", 0.5, 0.8333, 0.1686], ["Ga", 0.5, 0.3333, 0.1686], ["Ga", 0.6667, 0.6667, 0.1686], ["Ga", 0.8333, 1.0, 0.1686], ["Ga", 0.6667, 0.1667, 0.1686], ["Ga", 0.8333, 0.5, 0.1686], ["Ga", 0.0, 0.8333, 0.1686], ["Ga", 1.0, 0.3333, 0.1686], ["N", 0.0, 0.5, 0.1825], ["N", 0.1667, 0.8333, 0.1825], ["N", 0.0, 0.0, 0.1825], ["N", 0.1667, 0.3333, 0.1825], ["N", 0.3333, 0.6667, 0.1825], ["N", 0.3333, 0.1667, 0.1825], ["N", 0.5, 0.5, 0.1825], ["N", 0.6667, 0.8333, 0.1825], ["N", 0.5, 0.0, 0.1825], ["N", 0.6667, 0.3333, 0.1825], ["N", 0.8333, 0.6667, 0.1825], ["N", 0.8333, 0.1667, 0.1825], ["Ga", 0.0, 0.5, 0.2248], ["Ga", 0.1667, 0.8333, 0.2248], ["Ga", 0.0, 0.0, 0.2248], ["Ga", 0.1667, 0.3333, 0.2248], ["Ga", 0.3333, 0.6667, 0.2248], ["Ga", 0.3333, 0.1667, 0.2248], ["Ga", 0.5, 0.5, 0.2248], ["Ga", 0.6667, 0.8333, 0.2248], ["Ga", 0.5, 0.0, 0.2248], ["Ga", 0.6667, 0.3333, 0.2248], ["Ga", 0.8333, 0.6667, 0.2248], ["Ga", 0.8333, 0.1667, 0.2248], ["N", 0.1667, 0.6667, 0.2387], ["N", 0.3333, 1.0, 0.2387], ["N", 0.1667, 0.1667, 0.2387], ["N", 0.3333, 0.5, 0.2387], ["N", 0.5, 0.8333, 0.2387], ["N", 0.5, 0.3333, 0.2387], ["N", 0.6667, 0.6667, 0.2387], ["N", 0.8333, 1.0, 0.2387], ["N", 0.6667, 0.1667, 0.2387], ["N", 0.8333, 0.5, 0.2387], ["N", 0.0, 0.8333, 0.2387], ["N", 1.0, 0.3333, 0.2387], ["H", 0.3333, 1.0, 0.2608], ["H", 0.1667, 0.1667, 0.2608], ["H", 0.3333, 0.5, 0.2608], ["H", 0.5, 0.8333, 0.2608], ["H", 0.6667, 0.6667, 0.2608], ["H", 0.6667, 0.1667, 0.2608], ["H", 0.8333, 0.5, 0.2608], ["H", 0.0, 0.8333, 0.2608], ["H", 1.0, 0.3333, 0.2608], ["N", 0.6431, 0.8196, 0.7725], ["O", 0.3941, 0.3338, 0.757], ["B", 0.4903, 0.1307, 0.7194], ["O", 0.504, 0.4346, 0.6931], ["Ti", 0.3079, 0.8673, 0.9321], ["Ti", 0.9643, 0.2029, 0.8825], ["O", 0.7251, 0.8814, 0.9592], ["O", 0.1366, 0.7349, 0.9079], ["O", 0.4174, 0.2103, 0.8577], ["O", 0.4453, 0.4444, 0.6439], ["Ti", 0.8127, 0.9634, 0.6662], ["Ti", 0.6703, 0.1439, 0.8911], ["N", 0.2793, 0.8062, 0.6867], ["Ti", 0.2737, 0.4973, 0.8586], ["Ti", 0.2913, 0.9711, 0.6706], ["O", 0.3387, 0.015, 0.9132], ["Ti", 0.9716, 0.0249, 0.7182], ["Ti", 0.8588, 0.041, 0.9422], ["N", 0.8239, 0.0406, 0.7408], ["Ti", 0.7099, 0.4853, 0.939], ["O", 0.1759, 0.7125, 0.7457], ["Ti", 0.5245, 0.8255, 0.861], ["Ti", 0.3631, 0.5046, 0.6721], ["N", 0.4183, 0.7998, 0.778], ["Ti", 0.2902, 0.1141, 0.766], ["Ti", 0.4759, 0.6978, 0.7431], ["O", 0.348, 0.6835, 0.8644], ["N", 0.5883, 0.5802, 0.7435], ["O", 0.404, 0.4479, 0.8675], ["Ti", 0.4587, 0.1714, 0.9386], ["Ti", 0.4944, 0.3068, 0.6658], ["O", 0.2026, 0.336, 0.9607], ["O", 0.9948, 0.8871, 0.8079], ["O", 0.0529, 0.3187, 0.7415], ["O", 0.2152, 0.1335, 0.8111], ["O", 0.8559, 0.5154, 0.9154], ["O", 0.1355, 0.9613, 0.6922], ["Ti", 0.8006, 0.7904, 0.7936], ["B", 0.4128, 0.711, 0.9344], ["O", 0.4341, 0.8154, 0.9155], ["O", 0.1424, 0.5532, 0.702], ["O", 0.9652, 0.4567, 0.6465], ["B", 0.7671, 0.955, 0.7665], ["O", 0.4518, 0.9551, 0.6489], ["Ti", 0.2314, 0.3403, 0.7368], ["O", 0.4603, 0.0169, 0.9588], ["O", 0.2497, 0.3655, 0.6993], ["O", 0.1478, 0.1326, 0.7437], ["N", 0.4956, 0.6687, 0.6959], ["O", 0.856, 0.32, 0.691], ["N", 0.3874, 0.0657, 0.7417], ["O", 0.0219, 0.0417, 0.9605], ["O", 0.1111, 0.3778, 0.8769], ["O", 0.7732, 0.5478, 0.7057], ["O", 0.308, 0.5318, 0.7483], ["Ti", 0.1899, 0.1994, 0.94], ["Ti", 0.9186, 0.205, 0.7726], ["B", 0.0327, 0.8437, 0.7827], ["N", 0.0574, 0.2612, 0.8039], ["Ti", 0.9864, 0.8229, 0.6719], ["O", 0.442, 0.6099, 0.9261], ["Ti", 0.3401, 0.8642, 0.7521], ["O", 0.36, 0.2689, 0.9159], ["B", 0.1319, 0.4119, 0.8032], ["O", 0.9509, 0.9463, 0.6447], ["O", 0.589, 0.2468, 0.9044], ["O", 0.025, 0.6728, 0.6861], ["O", 0.0376, 0.1535, 0.9138], ["O", 0.1492, 0.8711, 0.6436], ["O", 0.9182, 0.4841, 0.7447], ["Ti", 0.8202, 0.4405, 0.8578], ["O", 0.1721, 0.9172, 0.7745], ["O", 0.6648, 0.9925, 0.6875], ["Ti", 0.4806, 0.3532, 0.8831], ["N", 0.9068, 0.7393, 0.7676], ["N", 0.8483, 0.8532, 0.6957], ["O", 0.2479, 0.4831, 0.8204], ["O", 0.657, 0.8417, 0.6458], ["B", 0.5364, 0.438, 0.7563], ["O", 0.9183, 0.7848, 0.8766], ["Ti", 0.0729, 0.7615, 0.8698], ["N", 0.8638, 0.0026, 0.7906], ["Ti", 0.6465, 0.271, 0.7917], ["O", 0.0259, 0.5191, 0.9608], ["N", 0.6241, 0.3189, 0.9591], ["O", 0.3608, 0.6553, 0.6498], ["Ti", 0.7384, 0.6807, 0.865], ["N", 0.6696, 0.3647, 0.6506], ["O", 0.1539, 0.8128, 0.9599], ["B", 0.5221, 0.5567, 0.9346], ["O", 0.5601, 0.8377, 0.8222], ["O", 0.5524, 0.5331, 0.9617], ["O", 0.4577, 0.8393, 0.7235], ["O", 0.5599, 0.0082, 0.8672], ["O", 0.6431, 0.7702, 0.8752], ["O", 0.0884, 0.479, 0.7851], ["Ti", 0.8442, 0.4846, 0.6712], ["N", 0.9541, 0.1382, 0.6925], ["Ti", 0.1005, 0.5242, 0.7453], ["Ti", 0.3228, 0.0793, 0.8308], ["O", 0.3091, 0.1517, 0.9633], ["O", 0.7822, 0.0804, 0.9071], ["O", 0.8562, 0.6502, 0.6481], ["O", 0.8276, 0.2757, 0.8722], ["Ti", 0.0226, 0.0892, 0.8166], ["O", 0.5933, 0.5249, 0.9138], ["O", 0.2137, 0.9085, 0.848], ["O", 0.7396, 0.3669, 0.8236], ["O", 0.3522, 0.157, 0.6451], ["Ti", 0.8088, 0.5567, 0.7466], ["N", 0.7631, 0.2124, 0.7786], ["O", 0.4474, 0.1329, 0.7993], ["O", 0.8533, 0.1711, 0.9623], ["O", 0.6241, 0.1636, 0.7237], ["N", 0.6449, 0.4122, 0.7661], ["O", 0.6771, 0.4858, 0.8675], ["Ti", 0.6337, 0.6115, 0.7051], ["O", 0.7299, 0.6893, 0.8259], ["O", 0.3466, 0.7107, 0.9595], ["N", 0.9874, 0.5934, 0.8525], ["O", 0.1622, 0.3702, 0.6478], ["O", 0.8507, 0.6404, 0.9604], ["O", 0.9665, 0.0944, 0.8544], ["B", 0.5395, 0.8233, 0.7931], ["Ti", 0.7652, 0.1369, 0.7112], ["Ti", 0.9897, 0.2997, 0.6676], ["O", 0.4464, 0.149, 0.6925], ["Ti", 0.4595, 0.8208, 0.6785], ["O", 0.8685, 0.156, 0.6438], ["Ti", 0.0072, 0.6385, 0.9393], ["B", 0.1495, 0.6748, 0.6924]]}, "definitions": "The barrier for holes is the channel's valence edge less the insulator's, and that for electrons is the insulator's conduction edge less the channel's. By our own rule, the glass's valence edge passes over one filled level for every 20 anions, which in oxides usually puts it 0.2 to 0.7 eV under the highest, and with nitrogen can put it further. Its conduction edge passes over up to as many empty levels that are spread over fewer than ten atoms.", "run_times": ["r²SCAN and HSE06 on the channel's crystal (4 atoms): 11 s on 16 vCPUs (Intel Xeon).", "melt, quench and vibrations of the glass with PET-MAD, 6 runs (109 atoms): 2,207 to 2,312 s each on 4 vCPUs (AMD EPYC).", "r²SCAN relaxation of the glass in the DFT code, 6 runs (109 atoms): 179 to 1,024 s each on 16 vCPUs (AMD EPYC, Intel Xeon).", "levels of the glass in the DFT code, once with HSE06 and twice with dielectric-dependent PBE0, 6 runs (109 atoms): 311 to 602 s each on 16 vCPUs (AMD EPYC, Intel Xeon).", "melt and quench of the insulator on the channel with PET-MAD, 10 runs (299 atoms): 1,542 to 3,973 s each on 16 vCPUs (AMD EPYC).", "r²SCAN relaxation of the stack in the DFT code, 10 runs (389 atoms): 421 to 903 s each on 16 vCPUs (AMD EPYC, Intel Xeon)."]}